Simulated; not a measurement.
{"formula": "Ti2NiIr", "space_group": "Fm-3m", "property": "plasma frequency and Fermi velocity", "method": {"name": "r²SCAN", "program": "The DFT code and BoltzTraP2 26.3.1", "known_error": "In our tests on 28 metals, its plasma frequencies missed the measured ones by 13% in the median and were mostly too high, most of all in the magnets Fe and FeSn, at 1.7 and 2.6 times the measured."}, "notes": ["BoltzTraP2 interpolated the bands from 120 irreducible k-points. The sums over the Fermi surface are at 300 K, without spin–orbit coupling. The plasma frequency is Drude's, unscreened. All electrons are taken to have one mean free path λ, which isn't calculated. Correlations that make electrons heavier are left out."], "structure": {"cell": {"a": 6.099}, "sites": [["Ti", "8c", 0.25, 0.25, 0.25], ["Ni", "4a", 0, 0, 0], ["Ir", "4b", 0.5, 0.5, 0.5]], "relaxed_in": "r²SCAN", "starting_structure": "a calculated one from the Alexandria database"}, "values": {"plasma_frequency_eV": 4.38, "rms_fermi_velocity_1e5_m_per_s": 3.51, "resistivity_times_mean_free_path_1e-16_ohm_m2": 9.31}, "ground_state": {"method": "r²SCAN", "program": "dft", "energy_above_hull_meV_per_atom": 37, "magnetic_order": "none"}, "notes_on_the_results": {"notes": ["On their own k-mesh, these sums have 0.85 states per eV and atom at the Fermi level."]}, "run_times": {"this_property": ["r²SCAN single point with band energies, 3 runs (4 atoms, 9×9×9 k-mesh): from 7 s (bands at 56 k-points) to 9 s (bands at 320 k-points) on 4 vCPUs (AMD EPYC), summing to 24 s.", "BoltzTraP2, band interpolation and Boltzmann transport, 2 runs (4 atoms, 4 bands): 4 s (56 irreducible k-points) and 5 s (120 irreducible k-points) on 4 vCPUs (Intel Xeon).", "Together these used 2.2 vCPU-minutes."]}}